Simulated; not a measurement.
{"formula": "CdP2", "space_group": "I4_122", "property": "Seebeck coefficient against doping and temperature", "of": {"carriers": "electrons"}, "method": {"name": "Boltzmann equation at a constant relaxation time, on HSE06's bands with spin–orbit coupling, as our own script fitted them to its levels and r²SCAN's", "program": "The DFT code and BoltzTraP2 26.3.1", "known_error": "In our tests on 16 doped crystals with gaps under 1 eV in r²SCAN, it missed 66 measured coefficients by 20 μV/K in the median, and nine in ten by under 70."}, "notes": ["BoltzTraP2 interpolated the bands from 314 k-points that symmetry leaves distinct, and misses further points near the edges by about 1 meV.", "Each mass is that of one parabolic band with as many electrons and the same conductivity or Seebeck coefficient.", "The values without an axis are for grains of all orientations side by side.", "While one sign of carrier conducts, the coefficient depends on how the relaxation time changes with energy, and not on its length. The second set of values has scattering in proportion to the density of states, which in doped crystals missed measurements by more, nearly always falling short, and sometimes had the wrong sign.", "Doping only moves the Fermi level in the static crystal's bands, which is crude at 10²¹ per cm³. Phonon drag and polarons are left out, and whether the crystal can be so doped or so heated isn't calculated."], "caution": "Some of these results are doubtful; see the notes after them.", "values": {"net_doping_per_cm3": [1e+18, 1e+19, 1e+20, 1e+21], "seebeck_coefficient_microvolt_per_K": {"300 K": [-401, -210, -66, null], "600 K": [-492, -296, -125, null], "900 K": [-550, -354, -173, null]}, "seebeck_coefficient_with_scattering_by_density_of_states_microvolt_per_K": {"300 K": [-354, -170, -44, null], "600 K": [-443, -249, -83, null], "900 K": [-493, -297, -118, null]}, "seebeck_coefficient_by_axis_microvolt_per_K": {"a": {"300 K": [-403, -213, -69, null], "600 K": [-499, -304, -138, null], "900 K": [-568, -372, -196, null]}, "c": {"300 K": [-401, -210, -65, null], "600 K": [-490, -294, -121, null], "900 K": [-545, -348, -166, null]}}, "conductivity_over_relaxation_time_1e18_per_ohm_m_s": {"300 K": [0.092, 0.92, 8.9, null], "600 K": [0.09, 0.9, 8.8, null], "900 K": [0.089, 0.89, 8.7, null]}, "conductivity_over_relaxation_time_by_axis_1e18_per_ohm_m_s": {"a": {"300 K": [0.029, 0.29, 2.9, null], "600 K": [0.029, 0.29, 3.0, null], "900 K": [0.031, 0.31, 3.2, null]}, "c": {"300 K": [0.22, 2.2, 21, null], "600 K": [0.21, 2.1, 20, null], "900 K": [0.21, 2.0, 20, null]}}, "undoped_seebeck_coefficient_microvolt_per_K": {"900 K": -220}, "undoped_seebeck_coefficient_with_scattering_by_density_of_states_microvolt_per_K": {"900 K": -549}, "undoped_seebeck_coefficient_by_axis_microvolt_per_K": {"a": {"900 K": 173}, "c": {"900 K": -422}}, "undoped_conductivity_over_relaxation_time_1e18_per_ohm_m_s": {"900 K": 0.0016}, "undoped_conductivity_over_relaxation_time_by_axis_1e18_per_ohm_m_s": {"a": {"900 K": 0.00081}, "c": {"900 K": 0.0031}}, "undoped_carriers_of_each_sign_per_cm3": {"900 K": 1.1e+16}, "fermi_level_above_the_conduction_band_bottom_eV": {"300 K": [-0.06, 0.01, 0.15, null], "600 K": [-0.17, -0.04, 0.14, null], "900 K": [-0.3, -0.11, 0.11, null]}, "conductivity_mass_in_electron_masses": {"300 K": [0.31, 0.31, 0.32, null], "600 K": [0.31, 0.31, 0.32, null], "900 K": [0.32, 0.32, 0.32, null]}, "seebeck_mass_in_electron_masses": {"300 K": [0.49, 0.49, 0.49, null], "600 K": [0.49, 0.49, 0.51, null], "900 K": [0.52, 0.52, 0.54, null]}, "highest_power_factor_over_relaxation_time_1e10_W_per_m_K2_s": {"300 K": 4.7, "600 K": 16, "900 K": 32}, "doping_at_that_power_factor_per_cm3": {"300 K": 3e+19, "600 K": 4e+20, "900 K": 5e+20}, "seebeck_coefficient_at_that_power_factor_microvolt_per_K": {"300 K": -132, "600 K": -65, "900 K": -90}, "with_a_coefficient_of_at_least_100_microvolt_per_K": {"highest_power_factor_over_relaxation_time_1e10_W_per_m_K2_s": {"600 K": 14, "900 K": 32}, "doping_at_that_power_factor_per_cm3": {"600 K": 2e+20, "900 K": 4e+20}, "seebeck_coefficient_at_that_power_factor_microvolt_per_K": {"600 K": -101, "900 K": -102}}, "gap_of_these_bands_eV": 1.36}, "structure": {"cell": {"a": 7.75, "c": 4.481}, "sites": [["Cd", "4a", 0, 0, 0], ["P", "8f", 0.4234, 0.25, 0.125]], "relaxed_in": "r²SCAN", "starting_structure": "a calculated one from the Alexandria database"}, "ground_state": {"method": "r²SCAN", "program": "dft", "energy_above_hull_meV_per_atom": 20, "magnetic_order": "none"}, "notes_on_the_results": {"notes": ["The bands are r²SCAN's, corrected by a fit to HSE06's own levels at 57 k-points. Near the edges the fit misses a point that is left out of it by about 2 meV, on average.", "The bands have a gap of 1.36 eV, against a gap of 0.98 eV in r²SCAN with spin–orbit coupling.", "Within 0.3 eV of their bottom, the conduction bands have minima at Γ (one valley) and at a point near k = (0, 0, 0.65) (2 valleys, 0.27 eV higher). Here k is in the reciprocal axes of the conventional cell. Valleys with a barrier of under 15 meV between them count as one.", "The undoped values hang on the gap, and the coefficient above all on the assumption that electrons and holes have the same relaxation time. At 900 K they hold only for a perfect crystal, since a real one's defects can outnumber so few carriers. At 300 and 600 K the gap is too wide for the sums to give them.", "A null Seebeck coefficient at one doping is where the Fermi level would lie over 0.5 eV beyond the gap, which wasn't calculated.", "The highest power factor is sought among the dopings of 10¹⁷ to 10²¹ per cm³ that give the coefficient the carriers' own sign, and leave the Fermi level within 0.5 eV of the gap. At 600 and 900 K its coefficient is under 100 μV/K in size, so the carriers' own conduction of heat would leave a poor thermoelectric.", "The remaining notes are on the crystal's structure and ground state.", "The crystal lies 20 meV per atom above another structure of this formula, one from the Materials Project in space group P4_12_12.", "At its size, the gap in r²SCAN is typically 20 to 40% too narrow, by our tests, and can be under half the real one."]}, "run_times": {"this_property": ["r²SCAN+SOC single point with band energies, 4 runs (6 atoms, 81 k-points): from 9 s (bands at 42 k-points) to 14 s (bands at 128 k-points) on 16 vCPUs (AMD EPYC), summing to 44 s.", "r²SCAN+SOC single point with band energies, 4 runs (6 atoms, 81 k-points): from 10 s (bands at 9 k-points) to 15 s (bands at 16 k-points) on 4 vCPUs (AMD EPYC), summing to 51 s.", "Gaussian-process model of a hybrid's correction to the bands, 3 runs: 1 to 2 s each on 4 vCPUs (AMD EPYC), summing to 4 s.", "HSE06+SOC single point with band energies, 2 runs (6 atoms, 45 k-points, light settings): 64 s (bands at 28 k-points) and 72 s (bands at 20 k-points) on 16 vCPUs (AMD EPYC).", "BoltzTraP2, band interpolation and Boltzmann transport (6 atoms, 10 bands, 314 irreducible k-points): 13 s on 4 vCPUs (AMD EPYC).", "BoltzTraP2, band interpolation and search for valleys (6 atoms, 10 bands, 314 irreducible k-points): 9 s on 4 vCPUs (AMD EPYC).", "Together these used 53 vCPU-minutes."]}}